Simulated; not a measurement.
{"formula": "Mo2N", "space_group": "Pmmn", "property": "relaxed structure and formation energy", "method": {"name": "r²SCAN", "program": "dft", "known_error": "On compounds other than oxides and halides in our tests, it missed measured formation enthalpies by 0.06 eV per atom and volumes by 1.6% on average. Its competing phases and elements may have used any of our builds. Put on one zero, their energies agreed within 0.13 meV per atom in nine of ten, but about one magnetic run in fifty ended in another state."}, "notes": ["A learned potential took the relaxation's first steps, and DFT finished it. No distortion of lower symmetry was looked for, except any that an order of spins or orbitals brings, so the crystal may be unstable against one.", "The hull is built from a list of measured and predicted phases of these elements, in the same method. Most of those were relaxed by a learned potential and then loosely by DFT, which in a few left the potential's cell as it was.", "In our tests the cohesive energies of 22 transition metals missed by 0.4 eV per atom on average, and a compound carries its elements' errors in proportion.", "The states at the Fermi level are averaged over about 0.1 eV.", "A label such as Mo1 counts that element's sites, in the structure's order.", "The formation energy is relative to bcc Mo and N₂ molecules."], "structure": {"origin_choice": 2, "cell": {"a": 2.882, "b": 4.187, "c": 5.944}, "sites": [["Mo", "2a", 0.25, 0.25, 0.1166], ["Mo", "2a", 0.25, 0.25, 0.6646], ["N", "2b", 0.25, 0.75, 0.6208]], "relaxed_in": "r²SCAN", "before_relaxation": {"source": "a calculated one from the Open Quantum Materials Database", "space_group": "Pmmn", "origin_choice": 2, "cell": {"a": 2.907, "b": 4.208, "c": 5.951}, "sites": [["Mo", "2a", 0.25, 0.25, 0.116], ["Mo", "2a", 0.25, 0.25, 0.6629], ["N", "2b", 0.25, 0.75, 0.6228]]}}, "values": {"formation_energy_eV_per_atom": -0.361, "energy_above_hull_meV_per_atom": 2, "cohesive_energy_eV_per_atom": 5.71, "band_gap_eV": 0.0, "states_at_fermi_level_per_eV_per_atom": 0.33, "unenhanced_sommerfeld_coefficient_mJ_per_K2_per_mol_of_atoms": 0.78, "density_g_per_cm3": 9.53, "volume_Å3_per_atom": 11.95, "magnetic_order": "none", "dimensions_of_bonding": 3, "is_polar": false, "nearest_neighbours_Å": {"Mo–N": 2.11}, "neighbours": {"Mo1": "2 N at 2.12 Å (85° apart) and 12 Mo (11 at 2.69 to 2.89 and 1 at 3.26 Å)", "Mo2": "4 N (2 at 2.11 and 2 at 2.23 Å) and 12 Mo at 2.69 to 3.26 Å", "N": "6 Mo (2 at 2.11, 2 at 2.12 and 2 at 2.23 Å) [NMo₆ octahedron, angles 81 to 97°]"}, "lowest_mixture_of_other_formulas": [{"formula": "Mo5N6", "space_group": "P6_3/mcm", "share_of_atoms": 0.611, "formation_energy_eV_per_atom": -0.595, "structure_is_by_analogy": true}, {"formula": "Mo", "share_of_atoms": 0.389}], "energy_above_that_mixture_meV_per_atom": 2}, "measured": ["Measured on Mo2N (phase not stated): band gap 0 eV (a metal, no gap).", "Measured on Mo2N (fcc, Fm-3m): density 9.46 g/cm³.", "Measured on Mo2N (phase not stated): density 9.46 g/cm³.", "Measured on Mo2N (phase not stated): formation enthalpy -19.5 kcal/mol (298.15 K, combustion calorimetry).", "Measured on Mo2N (I41/amd): formation enthalpy -69.61 kJ/mol, or -0.2405 eV/atom (powder, 298 K, combustion calorimetry).", "Measured on Mo2N (phase not stated): formation enthalpy -0.2819 eV/atom (298 K).", "Measured on Mo2N (I41/amd): volume 11.76 Å³/atom (diffraction)."], "notes_on_the_results": {"notes": ["Through its 2 N, Mo1 shares an edge with 1 Mo, and corners with 8 Mo (Mo–N–Mo 85 to 178°). Through its 4 N, Mo2 shares edges with 5 Mo, and corners with 10 Mo (Mo–N–Mo 81 to 178°).", "Another structure of this formula, one built by analogy with a form of Tc₂N, in space group P6_3/mmc, lies 17 meV per atom above the crystal.", "Another structure of this formula, a measured one (COD 1541975) in space group I4_1/amd, lies 43 meV per atom above the crystal.", "No lower state came from starting with parallel spins."]}, "run_times": {"relaxation_and_ground_state": ["The learned potential PET-MAD, first guess at the structure, which DFT may not use (6 atoms): 11 s on 4 vCPUs (AMD EPYC).", "r²SCAN single point, 5 runs (6 atoms): from 5 s (420 k-points, spin-polarised, light settings) to 12 s (1,152 k-points) on 4 vCPUs (AMD EPYC), summing to 38 s.", "r²SCAN relaxation (6 atoms, 540 k-points, 6 steps): 15 s on 4 vCPUs (AMD EPYC).", "r²SCAN relaxation (6 atoms, 1,152 k-points, 4 steps): 8 s on 16 vCPUs (AMD EPYC).", "r²SCAN single point with band energies (6 atoms, 600 k-points, bands at 482 k-points): 6 s on 16 vCPUs (AMD EPYC).", "Together these used 8.0 vCPU-minutes."]}}